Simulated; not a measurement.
{"formula": "Ti2Be17", "space_group": "P6_3/mmc", "property": "electric field gradients and quadrupole couplings", "method": {"name": "r²SCAN", "program": "dft", "known_error": "In our tests on 74 crystals, 83 quadrupole couplings of various elements lay typically 10% from the measured ones, and within 25% four times in five, though small ones can be far off."}, "notes": ["The gradients are for atoms at rest. Vzz is the tensor's principal value of largest size. A coupling is the size of eQVzz/h, for the isotope's tabulated quadrupole moment Q (Stone, IAEA, INDC(NDS)-0833, 2021). A site's number counts its element's sites in the structure's order."], "caution": "Some of these results are doubtful; see the notes after them.", "values": {"sites": {"Ti1": {"Vzz_1e21_V_per_m2": 1.43, "asymmetry": 0.0, "Vzz_axis": "along c", "isotope": "49Ti", "quadrupole_coupling_size_MHz": 8.53, "highest_NQR_line_MHz": 1.83}, "Ti2": {"Vzz_1e21_V_per_m2": -1.36, "asymmetry": 0.0, "Vzz_axis": "along c (towards a neighbouring Be)", "isotope": "49Ti", "quadrupole_coupling_size_MHz": 8.11, "highest_NQR_line_MHz": 1.74}, "Be1": {"Vzz_1e21_V_per_m2": -0.18, "asymmetry": 0.0, "isotope": "9Be", "quadrupole_coupling_size_MHz": 0.235, "highest_NQR_line_MHz": 0.118}, "Be2": {"Vzz_1e21_V_per_m2": 0.1, "asymmetry": 0.63, "isotope": "9Be", "quadrupole_coupling_size_MHz": 0.129, "highest_NQR_line_MHz": 0.069}, "Be3": {"Vzz_1e21_V_per_m2": 0.26, "asymmetry": 0.84, "isotope": "9Be", "quadrupole_coupling_size_MHz": 0.333, "highest_NQR_line_MHz": 0.185}, "Be4": {"Vzz_1e21_V_per_m2": 0.1, "asymmetry": 0.61, "isotope": "9Be", "quadrupole_coupling_size_MHz": 0.134, "highest_NQR_line_MHz": 0.071}}}, "structure": {"cell": {"a": 7.331, "c": 7.157}, "sites": [["Ti", "2b", 0, 0, 0.25], ["Ti", "2c", "1/3", "2/3", 0.25], ["Be", "4f", "1/3", "2/3", 0.602], ["Be", "6g", 0.5, 0, 0], ["Be", "12j", 0.3703, 0.0395, 0.25], ["Be", "12k", 0.1644, 0.3288, 0.0152]], "relaxed_in": "r²SCAN", "starting_structure": "a calculated one from the Materials Project"}, "ground_state": {"method": "r²SCAN", "program": "dft", "energy_above_hull_meV_per_atom": 0, "magnetic_order": "none"}, "notes_on_the_results": {"notes": ["At Be1, Be2, Be3 and Be4, a coarser mesh of k-points may change the gradient by up to a quarter, or by 0.04 × 10²¹ V/m² where it is small.", "Where the asymmetry is near 1, Vzz's sign and axis say little."]}, "run_times": {"this_property": ["r²SCAN single point with electric field gradients, 2 runs (38 atoms): 7 s (7×7×7 k-mesh) and 7 s (6×6×6 k-mesh) on 16 vCPUs (AMD EPYC)."]}}